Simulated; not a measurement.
{"formula": "LaB2O4F", "space_group": "Pbca", "property": "spin–orbit splittings at the band edges", "method": {"name": "r²SCAN with spin–orbit coupling", "program": "dft", "known_error": "In our tests on 11 semiconductors with no atom heavier than tellurium, r²SCAN's split-off energies were typically 5% under the measured ones (in Carrier and Wei, arXiv:cond-mat/0403409), while its gaps are usually too narrow, and its spin splittings have had only one test against measurement (Sakano et al., arXiv:1205.3005)."}, "notes": ["The bands, and so the gap, were made self-consistent with spin–orbit coupling, with no atom moved.", "The crystal has an inversion, which with time reversal keeps every level twofold, so no band's spins are split.", "Coordinates of k are in the reciprocal axes of the conventional cell.", "The remaining notes are on the crystal's structure and ground state.", "The gap in r²SCAN is typically 20 to 30% too narrow, by our tests."], "structure": {"cell": {"a": 7.324, "b": 8.245, "c": 12.676}, "sites": [["La", "8c", 0.2479, 0.1134, 0.0234], ["B", "8c", 0.1543, 0.66, 0.3274], ["B", "8c", 0.2392, 0.5899, 0.7286], ["O", "8c", 0.0732, 0.6032, 0.4139], ["O", "8c", 0.1907, 0.6729, 0.8202], ["O", "8c", 0.2063, 0.5702, 0.2407], ["O", "8c", 0.2281, 0.6435, 0.6305], ["F", "8c", 0.0689, 0.1342, 0.4505]], "relaxed_in": "r²SCAN", "starting_structure": "a calculated one from the Materials Project"}, "values": {"r²SCAN_gap_without_the_coupling_eV": 5.87, "r²SCAN_gap_with_the_coupling_eV": 5.84, "valence_top_at": "Γ", "conduction_bottom_at": "near k = (0.5, 0.17, 0)", "valence_spin_splitting_meV": 0, "valence_spin_splitting_coefficient_α_eV_Å": 0, "conduction_spin_splitting_meV": 0, "conduction_spin_splitting_coefficient_α_eV_Å": 0}, "ground_state": {"method": "r²SCAN", "program": "dft", "energy_above_hull_meV_per_atom": 17, "magnetic_order": "none"}, "notes_on_the_results": {"notes": ["Without the coupling, neither edge is a threefold level that lies clear of the other bands, so no split-off energy is given."]}, "run_times": {"this_property": ["r²SCAN+SOC single point with band energies (64 atoms, 18 k-points, with a search for the band edges over many further k-points): 96 s on 16 vCPUs (AMD EPYC)."]}}